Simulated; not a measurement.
{"formula": "Bi4Ta2O11", "space_group": "P-1", "property": "effective masses", "method": {"name": "r²SCAN without spin–orbit coupling or phonons, as the bare bands' conductivity masses, averaged over each edge's carriers at 300 K", "program": "The DFT code and BoltzTraP2 26.3.1"}, "notes": ["A carrier's mass is the harmonic mean over directions.", "The distance to the next band is the least at one k-point, among the states within 0.1 eV of the edge.", "Spin–orbit coupling on its heavy atoms can change the masses markedly.", "Coordinates of k are in the reciprocal axes of the conventional cell.", "The remaining notes are on the crystal's structure and ground state.", "With spin–orbit coupling a gap in r²SCAN is usually too narrow, so it needn't be nearer the real one than the gap without."], "caution": "Some of these results are doubtful; see the notes after them.", "values": {"electron_mass_mₑ": 2.6, "electron_masses_by_direction_mₑ": {"along b": 1.6, "normal to the ab plane": 2.1, "along a": 21}, "electron_density_of_states_mass_mₑ": 4.4, "effective_density_of_conduction_states_at_300_K_per_cm3": 2.3e+20, "conduction_bottom_at": "zone-boundary point k = (0.5, 0, 0)", "distance_to_the_next_conduction_band_eV": 0.01, "hole_mass_mₑ": 5.1, "hole_masses_by_direction_mₑ": {"at 11° from b": 2.5, "at 17° from [1−11]": 8.9, "at 25° from the normal to the bc plane": 14}, "hole_density_of_states_mass_mₑ": 7.8, "effective_density_of_valence_states_at_300_K_per_cm3": 5.5e+20, "valence_top_at": "near k = (0.13, −0.11, 0.08)", "distance_to_the_next_valence_band_eV": 0.01}, "structure": {"cell": {"a": 6.613, "b": 7.668, "c": 9.942, "alpha": 79.01, "beta": 89.57, "gamma": 89.87}, "sites": [["Bi", "2i", 0.0679, 0.0488, 0.3169], ["Bi", "2i", 0.1096, 0.5459, 0.3317], ["Bi", "2i", 0.2491, 0.8732, 0.023], ["Bi", "2i", 0.2644, 0.3749, 0.0196], ["Ta", "2i", 0.4105, 0.2024, 0.6906], ["Ta", "2i", 0.4155, 0.703, 0.6865], ["O", "2i", 0.0408, 0.0875, 0.1049], ["O", "2i", 0.0947, 0.6131, 0.118], ["O", "2i", 0.1316, 0.2576, 0.651], ["O", "2i", 0.1315, 0.6565, 0.673], ["O", "2i", 0.2832, 0.2691, 0.2623], ["O", "2i", 0.2862, 0.8542, 0.2629], ["O", "2i", 0.3428, 0.9464, 0.713], ["O", "2i", 0.3884, 0.1754, 0.8947], ["O", "2i", 0.4123, 0.6335, 0.9014], ["O", "2i", 0.4821, 0.4537, 0.685], ["O", "2i", 0.4941, 0.7823, 0.4998]], "relaxed_in": "r²SCAN", "starting_structure": "a calculated one from the Materials Project"}, "ground_state": {"method": "r²SCAN", "program": "dft", "energy_above_hull_meV_per_atom": 0, "magnetic_order": "none"}, "notes_on_the_results": {"notes": ["HSE06 puts the conduction bottom at Γ, so the electrons' masses may differ from these.", "The remaining notes are on the crystal's structure and ground state.", "The ground state's band edges weren't searched for again with spin–orbit coupling, so its gap with that may be too wide.", "Without spin–orbit coupling, a wide gap in r²SCAN of an oxide of Bi is typically within about 10% of the measured edge of absorption."], "on_the_method": {"known_error": "We have no test on bands as narrow as its holes', whose masses depend strongly on the functional, and whose real carriers often hop as small polarons."}}, "run_times": {"this_property": ["r²SCAN single point with band energies, 3 runs (34 atoms, 18 k-points): from 3 s (bands at 61 k-points) to 5 s (bands at 320 k-points) on one H100 GPU, summing to 12 s.", "r²SCAN single point with band energies, 2 runs (34 atoms, 18 k-points): 57 s (bands at 320 k-points) and 83 s (bands at 264 k-points) on 16 vCPUs.", "r²SCAN single point with band energies (34 atoms, 18 k-points, bands at 1 k-point): 11 s on 4 vCPUs (AMD EPYC 9R05).", "BoltzTraP2, band interpolation and Boltzmann transport (34 atoms, 9 bands, 591 irreducible k-points): 9 s on 4 vCPUs (AMD EPYC).", "Together these used 39 vCPU-minutes and 12 s of an H100."]}}